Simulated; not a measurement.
{"formula": "Sc4Ru2CuGa", "space_group": "R-3m", "property": "optical response and colour of a metal", "method": {"name": "r²SCAN", "program": "dft", "known_error": "In our tests on 21 metals, its reflectance near 633 nm missed the measured one by 4 percentage points in the median, but by 19 to 28 in copper, TiN and AuAl₂, and in an earlier test by 38 in VN."}, "notes": ["The spectrum is that of independent particles, without local fields or spin–orbit coupling. The free electrons' damping isn't calculated, but taken as 0.1 eV. The transitions between bands are smeared by 0.1 eV, and their lifetimes, which would smooth peaks and dips, are left out.", "A reflectance is a flat surface's at normal incidence, and the colour is that of its mirror reflection in daylight. They and ε are means over polarisations. The film is free-standing and has that mean ε, and the sunlight is AM1.5G. The sphere is far smaller than the wavelength, and a value for a range is a mean over photon energy. The dip is the lowest clear local minimum from 390 to 750 nm, and its place is only rough.", "The lowest plasmon is taken as the first energy at which ε₁ rises through zero with an ε₂ under 2, or under 5 if that zero is sharp. The strongest peak of energy loss can lie far higher. Over 8 eV ε₁ often grazes zero, so the plasmon can be many eV wide, and another zero could have counted. Its energy hasn't been tested against measurement."], "structure": {"cell": {"a": 4.578, "c": 22.439}, "sites": [["Sc", "6c", 0, 0, 0.1224], ["Sc", "6c", 0, 0, 0.3727], ["Ru", "6c", 0, 0, 0.2489], ["Cu", "3a", 0, 0, 0], ["Ga", "3b", 0, 0, 0.5]], "relaxed_in": "r²SCAN", "starting_structure": "a calculated one from the Alexandria database"}, "values": {"unscreened_plasma_energy_of_free_electrons_eV": 4.51, "least_unscreened_plasma_energy_over_polarisations_eV": 4.27, "polarisation_of_plasmon_and_onset": "none, as they are those of the mean ε", "lowest_plasmon_eV": 13.55, "interband_onset_eV": null, "reflectance_percent": {"450 nm": 44, "550 nm": 46, "633 nm": 40, "650 nm": 39}, "permittivity_at_633_nm": {"ε1": 4.8, "ε2": 12}, "dip_in_reflectance": {"wavelength_nm": 660, "reflectance_percent": 39}, "interband_ε2": {"0.5 eV": 51, "0.75 eV": 53, "1 eV": 28, "1.25 eV": 18, "1.5 eV": 13, "2 eV": 12, "3 eV": 11, "5 eV": 11}, "colour_CIELAB": {"L*": 73, "a*": -5, "b*": 0, "C*": 5}, "sunlight_absorbed_by_an_opaque_piece_percent": 44, "daylight_through_a_10_nm_film_percent": 29, "width_of_hyperbolic_range_eV": 0.0, "absorption_of_a_small_sphere_in_water_um2_per_um3": {"400 to 700 nm": 16, "700 to 1350 nm": 8.4}, "mean_interband_ε2_from_800_to_2500_nm": 31}, "ground_state": {"method": "r²SCAN", "program": "dft", "energy_above_hull_meV_per_atom": 46, "magnetic_order": "none"}, "notes_on_the_results": {"notes": ["The free electrons' plasma energy is 4.51 eV (4.6 across c and 4.3 along c). The mean ε₁ first rises through zero at 1.76 eV, but with an ε₂ of 9.8 that is too damped to count as a plasmon. The lowest zero that is sharp, or has little loss, is the plasmon at 13.55 eV.", "Up to 8 eV, the mean ε₂ of the transitions between bands has local peaks of 16 at 2.4 eV and 16 at 3.7 eV. It is already over 1 at 0.3 eV, the lowest energy that is looked at, so no onset is given. A clear window, in which it stays under 1 just above the plasmon, is looked for only where the plasmon lies under 5 eV.", "At 633 nm, depending on the polarisation, it reflects 41% across c and 38% along c, a contrast of 2 points by the unrounded values.", "Between 0.5 and 5 eV, a small sphere of it in water absorbs with its most prominent peak at 1.71 eV, where its cross-section for each volume is 18 μm² per μm³ and ε is −2.2 + 9.5i for the polarisation that absorbs most. By 5 eV that cross-section has risen further, to 50. The sphere's plasmon needs ε₁ near −3.5 and a small ε₂.", "From 4.47 eV to 4.53 eV, ε₁ is negative for one polarisation and positive for another. But to count as hyperbolic it has to be larger in size than ε₂ in both, and no such range is 0.05 eV wide. Within that stretch it comes nearest at 4.50 eV, where ε is 0.53 + 15i across c and −0.87 + 16i along c."]}, "run_times": {"this_property": ["r²SCAN single point with independent-particle optics (8 atoms, 500 k-points, 127 bands, k·p interpolation between the k-points): 73 s on 4 vCPUs (AMD EPYC)."]}}